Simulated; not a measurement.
{"material": "amorphous Ca₆₀Al₂₀Ga₂₀", "nominal_atomic_percent": {"Al": 20.0, "Ca": 60.0, "Ga": 20.0}, "how_its_cells_were_made": "The learned potential PET-MAD-S 1.6 cooled 6 melts of about 100 atoms (starting temperature 1400 to 1600 K) at 16 to 17 K/ps, with its pressure corrected to DFT's, to 45% of their starting temperature, and then to 300 K in a few ps. VASP, in r²SCAN at one k-point, without spin, then relaxed each glass's atoms and volume at 0 K. So fast a quench leaves more disorder than a real glass has, and the composition may really crystallise or unmix.", "cell": "Number 5 of 6. One cell's values scatter about the glass's.", "atoms_in_the_cell": {"Al": 20, "Ca": 60, "Ga": 20}, "structure": {"method": "A learned potential's quench, relaxed in r²SCAN by VASP.", "cubic_cell_side_angstrom": 14.448, "positions_angstrom": {"Al": [[12.34, 5.87, 11.17], [1.44, 4.73, 3.03], [7.72, 7.09, 3.13], [3.42, 12.78, 11.5], [6.48, 9.38, 3.35], [4.61, 0.13, 13.18], [7.54, 7.26, 0.37], [14.28, 11.34, 1.15], [7.79, 5.12, 13.0], [12.37, 9.35, 0.77], [9.49, 1.82, 10.62], [3.66, 3.69, 1.63], [10.72, 0.91, 8.51], [1.7, 7.41, 2.98], [2.99, 12.94, 8.87], [1.05, 9.5, 5.34], [14.26, 9.3, 2.92], [0.28, 0.65, 5.51], [2.26, 8.45, 11.48], [2.2, 5.69, 0.62]], "Ca": [[9.89, 7.18, 5.76], [6.31, 7.6, 5.95], [1.14, 0.56, 12.22], [2.72, 6.87, 5.95], [2.63, 12.75, 0.4], [1.4, 1.2, 8.59], [11.65, 14.32, 5.62], [4.69, 10.14, 12.56], [4.72, 6.64, 13.26], [10.59, 7.04, 13.51], [3.69, 10.61, 6.86], [13.66, 6.54, 1.16], [11.03, 8.2, 9.35], [11.88, 11.65, 3.12], [13.53, 9.17, 12.24], [1.66, 3.49, 5.99], [13.38, 5.28, 8.14], [1.95, 8.88, 0.24], [13.39, 14.39, 1.04], [11.04, 12.1, 8.69], [3.45, 10.02, 3.26], [11.59, 14.09, 11.94], [10.44, 5.71, 2.51], [7.46, 14.07, 4.4], [0.8, 5.8, 12.14], [6.24, 11.89, 1.44], [2.69, 4.73, 9.3], [3.86, 3.3, 12.85], [0.31, 3.22, 0.26], [13.71, 6.61, 4.78], [7.82, 7.84, 11.52], [7.78, 10.34, 9.05], [4.67, 7.95, 9.35], [10.09, 10.69, 12.46], [6.28, 13.03, 7.58], [6.97, 12.65, 12.03], [2.15, 1.34, 3.12], [0.1, 12.17, 10.31], [13.18, 2.92, 3.86], [12.79, 2.7, 10.37], [0.61, 8.55, 8.58], [3.52, 0.06, 6.04], [9.62, 4.86, 10.0], [5.45, 3.49, 4.82], [7.04, 4.32, 1.43], [9.52, 2.22, 2.96], [9.28, 9.61, 1.74], [9.49, 13.66, 0.76], [0.98, 12.43, 3.82], [4.95, 0.73, 10.1], [8.83, 10.93, 5.38], [10.8, 3.34, 13.52], [12.49, 9.69, 6.03], [10.44, 3.52, 6.38], [5.42, 0.95, 1.64], [7.42, 1.87, 12.86], [7.55, 2.02, 7.84], [6.24, 4.57, 10.05], [0.32, 12.36, 7.09], [4.6, 6.61, 2.58]], "Ga": [[2.67, 1.37, 0.22], [13.12, 14.4, 8.91], [7.47, 9.92, 13.77], [2.66, 10.44, 9.83], [7.75, 5.06, 7.15], [5.86, 11.5, 4.76], [4.3, 2.58, 7.72], [9.06, 13.84, 7.06], [14.12, 12.33, 13.19], [8.24, 4.84, 4.45], [11.89, 11.87, 0.09], [8.01, 7.33, 8.48], [11.72, 8.45, 3.24], [5.04, 11.51, 9.81], [4.97, 5.2, 7.34], [8.46, 13.94, 9.73], [1.78, 10.91, 12.49], [13.2, 2.18, 7.19], [4.14, 13.09, 3.4], [5.5, 8.99, 0.88]]}}, "density": {"method": "The volume that VASP's r²SCAN gave after the learned potential's quench.", "known_error": "Against 31 measured amorphous metals it was 3% high on average, and its root-mean-square error in a change was 9%.", "g_per_cm3": 2.39}, "resistivity": {"method": "Calculated by the Kubo–Greenwood formula, in r²SCAN without spin, by our plane-wave PAW DFT code, at 500 eV on a shifted 3×3×3 mesh. The formula's delta function is broadened to a half-width of 0.1 eV at 1/e of its height. The conductivity is averaged over the axes. The structure is VASP's relaxed one, with no thermal motion, so the temperature enters only by the Fermi function. Spin–orbit coupling, localisation beyond the cell, and a real sample's impurities, voids and surfaces are left out.", "known_error": "It narrowly missed our bar on 93 measured amorphous metals with under 40% of Mn, Fe and Co. It was about 10% low on average, and the root-mean-square error of the logarithm was 26% (32% among films), against 53% for one constant. By a split made afterwards, the 71 that are based on transition metals give 21% against 28%, with 83% of clearly different pairs in the right order, where our bar is 85%. All ten that measure over 300 µΩ cm came out at 0.4 to 0.7 of that. Only one of the 93 held nitrogen, and none was a boride or phosphide of an early transition metal.", "cautions": ["Some of these results are doubtful; see the notes after them."], "at_300_k_microohm_cm": 276.0, "at_other_broadenings_microohm_cm": {"0.05 eV": 312.0, "0.2 eV": 267.0, "0.4 eV": 239.0}, "notes_on_the_results": {"cautions": ["In this cell, the program found no broadening at which the conductivity is level at 300 K.", "The ten checked alloys that were calculated at over 200 µΩ cm came out at 0.5 to 1.4 of their measured values, and mostly too low."]}}, "density_of_states": {"method": "Our sums over the same levels, in r²SCAN without spin, by our plane-wave PAW DFT code, each broadened by exp(−x²/s²) with s = 0.15 eV, and counting both spins.", "known_error": "It wasn't checked against measurements. A measured Sommerfeld coefficient is larger than the bare one, by the electrons' coupling to vibrations and spins.", "at_the_fermi_level_per_ev_and_atom": 0.59}, "run_times": ["r²SCAN ground state and Kubo–Greenwood sums in our DFT code (100 atoms): 475 s on 16 vCPUs (AMD EPYC)."]}